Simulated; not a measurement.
{"formula": "RbCeIn2Cl6", "space_group": "R3", "property": "electric field gradients and quadrupole couplings", "method": {"name": "r²SCAN+U (U = 1 eV on Ce)", "program": "dft", "known_error": "In our tests on 74 crystals, none a known magnet or with a U, 83 quadrupole couplings lay typically 10% from the measured ones, but small ones can be far off, and in four salts with nearly degenerate d orbitals Fe's Mössbauer splittings were mostly 1.6 to 3 times too large."}, "notes": ["The gradients are for atoms at rest. Vzz is the tensor's principal value of largest size. A coupling is the size of eQVzz/h, for the isotope's tabulated quadrupole moment Q (Stone, IAEA, INDC(NDS)-0833, 2021). A site's number counts its element's sites in the structure's order.", "Spin–orbit coupling is left out, which can move the gradients at and beside Ce and In. In our tests it moved some heavy elements' by next to nothing, and Bi's in Bi₂Se₃ by over half.", "The gradients are those of the magnetic state, whose order, uneven filling of the orbitals or slight distortion can give a site a gradient or an asymmetry that the structure's symmetry forbids. Where it makes a site's atoms differ, the largest is given. An NQR line leaves out the hyperfine field of that order, which would split it.", "The remaining notes are on the crystal's structure and ground state.", "In our tests on UO₂, CeO₂ and CeF₃, the gap in r²SCAN+U was about 1 to 3 eV too narrow (against the measured gaps in Chen and Kaltsoyannis, J. Phys. Chem. C 126, 11426, 2022; Lukens et al., Chemical Science, 2023; and Itoh et al., Journal of Luminescence, 2009).", "r²SCAN+U can choose the wrong magnetic order, or give one to a crystal that really has none."], "caution": "Some of these results are doubtful; see the notes after them.", "structure": {"cell": {"a": 8.03, "c": 19.168}, "sites": [["Rb", "3a", 0, 0, 0], ["Ce", "3a", 0, 0, 0.4839], ["In", "3a", 0, 0, 0.271], ["In", "3a", 0, 0, 0.7797], ["Cl", "9b", 0.0043, 0.2618, 0.3864], ["Cl", "9b", 0.0045, 0.6011, 0.2192]], "relaxed_in": "r²SCAN+U (U = 1 eV on Ce)", "starting_structure": "a calculated one from the Alexandria database"}, "values": {"sites": {"Rb": {"Vzz_1e21_V_per_m2": 2.73, "asymmetry": 0.0, "isotope": "87Rb", "quadrupole_coupling_size_MHz": 8.81, "highest_NQR_line_MHz": 4.41}, "Ce": {"Vzz_1e21_V_per_m2": null}, "In1": {"Vzz_1e21_V_per_m2": -3.41, "asymmetry": 0.0, "isotope": "115In", "quadrupole_coupling_size_MHz": 63.6, "highest_NQR_line_MHz": 10.6}, "In2": {"Vzz_1e21_V_per_m2": 0.97, "asymmetry": 0.0, "isotope": "115In", "quadrupole_coupling_size_MHz": 18.2, "highest_NQR_line_MHz": 3.03}, "Cl1": {"Vzz_1e21_V_per_m2": -2.88, "asymmetry": 0.55, "Vzz_axis": "at 89° to its shortest bond (to Ce)", "isotope": "35Cl", "quadrupole_coupling_size_MHz": 5.7, "highest_NQR_line_MHz": 2.99}, "Cl2": {"Vzz_1e21_V_per_m2": -2.06, "asymmetry": 0.88, "Vzz_axis": "at 85° to its shortest bond (to Ce)", "isotope": "35Cl", "quadrupole_coupling_size_MHz": 4.06, "highest_NQR_line_MHz": 2.28}}}, "ground_state": {"method": "r²SCAN+U", "program": "dft", "energy_above_hull_meV_per_atom": 54, "magnetic_order": "ferromagnetic", "kind_of_order_is_decided_in_this_method": false}, "notes_on_the_results": {"notes": ["In 10²¹ V/m², Vzz comes out as +1.13 (asymmetry 0.00) at Ce. That isn't given as a value, since the f shell may be partly filled, and this calculation can't be relied on for which of its orbitals are filled.", "By Löwdin's projections, Cl1's p orbital along the axis of Vzz holds 1.89 electrons, and the two across it 1.81 each on average; Cl2's p orbital along the axis of Vzz holds 1.88 electrons, and the two across it 1.82 each on average. These counts move charge from anions to cations, so they compare only between sites with like neighbours, and to about 0.03 electron. In our tests an imbalance of under 0.2 electron followed the gradient poorly.", "Where the asymmetry is near 1, Vzz's sign and axis say little.", "The remaining notes are on the crystal's structure and ground state.", "The magnetic order is undecided, since the lowest states are too close to rank with confidence. The spins lie 7.9 Å or more apart and hardly couple, so they would be paramagnetic at all but the lowest temperatures.", "The electrons with a U may settle in several states, and this is the lowest that a search found in this cell."]}, "run_times": {"this_property": ["r²SCAN+U single point with electric field gradients (10 atoms, 128 k-points, spin-polarised): 48 s on 16 vCPUs (Intel Xeon).", "r²SCAN+U single point (10 atoms, 128 k-points, spin-polarised): 54 s on 16 vCPUs (Intel Xeon).", "Together these used 27 vCPU-minutes."]}}